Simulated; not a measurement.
{"formula": "RbF", "space_group": "Fm-3m", "property": "an insulator's quasiparticle gap, as photoemission measures it", "method": {"name": "G₀W₀, starting from the crystal as relaxed in r²SCAN", "program": "dft", "settings": {"start": "r²SCAN"}, "as_run": ["G₀W₀ from r²SCAN, by the DFT code, on the structure that r²SCAN relaxed in the DFT code, with the screening's full dependence on frequency and without spin–orbit coupling or phonons."], "by_quantity": ["band gap, least direct gap: G₀W₀ from r²SCAN"], "in_general": "One step of many-body perturbation theory corrects a starting functional's band edges for screened exchange and correlation. Excitons, phonons and spin–orbit coupling, which usually lower absorption edges, are left out. Started from r²SCAN it averaged 0.1 eV above 24 simple solids' measured gaps, and started from HSE06 0.3, scattering by 0.2. From r²SCAN, shallow filled d levels left gaps too narrow, by 1.4 eV in CuCl and 0.5 in ZnO, probably partly because our basis is incomplete. The DFT code calculates the quasiparticle levels. Our own scripts extrapolate them in plane waves and k-points, interpolate the corrections onto the crystal's denser bands, and for heavy atoms may estimate spin–orbit coupling from its effect in r²SCAN.", "caveats": ["Leaving out phonons usually makes such a gap too wide, but G₀W₀ itself can fall short here, and the two errors then partly cancel: against measured gaps with the phonons' narrowing removed, G₀W₀ from r²SCAN was 0.3 eV too narrow in MgO and 0.9 in LiF."]}, "notes": ["G₀W₀ from r²SCAN, by the DFT code, on the structure that r²SCAN relaxed in the DFT code, with the screening's full dependence on frequency and without spin–orbit coupling or phonons."], "values": {"band_gap_by_G₀W₀_from_r²SCAN_in_eV": 9.87, "least_direct_gap_by_G₀W₀_from_r²SCAN_in_eV": 9.97, "excess_of_the_least_direct_gap_over_the_band_gap_by_G₀W₀_from_r²SCAN_in_eV": 0.11}, "structure": {"cell": {"a": 5.636}, "sites": [["Rb", "4a", 0, 0, 0], ["F", "4b", 0.5, 0.5, 0.5]], "relaxed_in": "r²SCAN", "starting_structure": "a measured one from the Crystallography Open Database"}, "notes_on_the_results": {"notes": ["Band gap by G₀W₀: 9.87 eV, indirect, from X to Γ. The least direct gap is 9.97 eV, at Γ.", "In r²SCAN, G₀W₀'s two edge states lie 6.37 eV apart. With bare exact exchange in place of r²SCAN's exchange and correlation they would lie 17.0 eV apart, so screening takes back 7.2 eV. The quasiparticles' weights Z are 0.80 at the top and 0.90 at the bottom.", "Convergence: 128 k-points, with the screening and the empty bands cut off at 100 eV, give an unconverged 9.12 eV. Extrapolating the mesh, from 64 and 128 points, changes that by −0.01 eV. Extrapolating the basis, by runs with harder PAW files and cutoffs of up to 600 eV on a coarser mesh, changes it by +0.76 eV. The numerical error is about ±0.08 eV, mostly from the basis.", "Leaving out phonons usually makes such a gap too wide, but G₀W₀ itself can fall short here, and the two errors then partly cancel: against measured gaps with the phonons' narrowing removed, G₀W₀ from r²SCAN was 0.3 eV too narrow in MgO and 0.9 in LiF. Spin–orbit coupling changes r²SCAN's gap by under 0.02 eV."], "on_the_method": {"caveats": ["The numerical error is about ±0.08 eV, mostly from the basis."], "uncertainty_of_the_calculation": {"band gap": "0.08 eV"}}}, "run_times": {"this_calculation": ["G₀W₀@r²SCAN quasiparticle energies with their ground state, 6 runs (2 atoms): from 1 s (2×2×2 k-mesh, 110 bands, 100 eV screening cutoff) to 2.5 min (2×2×2 k-mesh, 1,502 bands, 600 eV screening cutoff) on 4 vCPUs (Intel Xeon), summing to 3.4 min.", "r²SCAN single point with band energies (2 atoms, 6×6×6 k-mesh, bands at 9 k-points): 1 s on 4 vCPUs (Intel Xeon).", "r²SCAN+SOC single point with band energies (2 atoms, 6×6×6 k-mesh, with a search for the band edges over many further k-points): 5 s on 4 vCPUs (Intel Xeon).", "Together these used 14 vCPU-minutes."]}}